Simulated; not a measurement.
{"formula": "Sc2Rh4InAl", "space_group": "P4/mmm", "property": "surface energy and work function", "of": {"face": "(1 0 0)", "terminations": ["ScRh2In, with ScRh2Al at 2.22 Å beneath it as cut", "ScRh2Al, with ScRh2In at 2.22 Å beneath it as cut"]}, "method": {"name": "r²SCAN on a slab", "program": "dft", "known_error": "In our r²SCAN tests, work functions were 0.2 eV too low on average and up to 0.7 (37 faces of 16 crystals), and five elements' mean surface energies within 21% of measurement; compounds' are untested."}, "notes": ["The surface stress is rough: in our test on one face of a metal, it went from 0.8 to 1.9 N/m with the mesh and the thickness.", "The cut breaks 14.3 Rh–Rh (3.14 Å), 14.3 Sc–Rh (2.68 to 2.77 Å), 7.1 Rh–Al (2.68 Å), 7.1 Rh–In (2.77 Å), 7.1 Sc–Al (3.14 Å) and 7.1 Sc–In (3.14 Å) bonds per nm², for the two new faces together.", "The slab's two sides differ, so its energy and stress are their means, and any pair of numbers is in the order of the terminations.", "The slab is bare and stoichiometric. A learned potential (PET-OMat) chose its cut and starting positions, from which r²SCAN relaxed it, with its middle held. A reconstruction may have been missed, and no other thickness was tried."], "values": {"mean_surface_energy_J_per_m2": 1.8, "work_function_eV": [4.12, 4.29], "mean_tensile_surface_stress_averaged_over_directions_N_per_m": 2.7, "outer_atoms_move_out_from_slab_middle_A": [{"Sc": 0.04, "Rh": -0.21, "In": 0.24}, {"Sc": 0.06, "Rh": -0.08, "Al": -0.03}]}, "structure": {"cell": {"a": 4.437, "c": 6.322}, "sites": [["Sc", "1a", 0, 0, 0], ["Sc", "1d", 0.5, 0.5, 0.5], ["Rh", "4i", 0, 0.5, 0.2389], ["In", "1b", 0, 0, 0.5], ["Al", "1c", 0.5, 0.5, 0]], "relaxed_in": "r²SCAN", "starting_structure": "a calculated one from the Open Quantum Materials Database", "slab": {"atoms": 24, "thickness_A": 13.3, "surface_cell": {"a": 4.44, "b": 6.32, "gamma": 90.0}}}, "ground_state": {"method": "r²SCAN", "program": "dft", "energy_above_hull_meV_per_atom": 7, "magnetic_order": "none"}, "run_times": {"this_property": ["The learned potential PET-OMat, first guess at the structure, which DFT may not use (8 atoms): 7 s on 4 vCPUs (Intel Xeon).", "The learned potential PET-OMat, screening and relaxations of candidate slabs, 4 runs (at most 112 atoms): from 26 s (1 face) to 2.0 min (13 faces) on 16 vCPUs (AMD EPYC), summing to 3.5 min.", "r²SCAN relaxation in a fixed cell, 5 runs (cell with vacuum): from 18 s (16 atoms, 81 k-points, 4 steps) to 90 s (48 atoms, 25 k-points, 5 steps) on 16 vCPUs (Intel Xeon), summing to 4.2 min.", "r²SCAN single point, 6 runs: from 20 s (16 atoms, 891 k-points) to 59 s (48 atoms, 49 k-points, cell with vacuum) on 16 vCPUs, summing to 3.6 min.", "r²SCAN single point, 4 runs: from 19 s (8 atoms, 1,859 k-points) to 83 s (8 atoms, 1,638 k-points) on 4 vCPUs (Intel Xeon), summing to 3.4 min.", "Together these used 3.3 vCPU-hours.", "These runs were for 5 cuts of its faces together."]}}